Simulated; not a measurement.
{"title": "Sn in place of Si, by its depth in Si(001)-2×1, strained by +3.0% in its plane", "sort": "surface segregation", "process": "epitaxy on Si from the vapour, or its doping, pretreatment or contamination", "equation": "Sn (deep) + Si (shallow) → Sn (shallow) + Si (deep)", "surface": "Si(001)-2×1, strained by +3.0% in its plane: rows of dimers, eight to a cell. It is clean.", "series": [{"series": "surface segregation, as the dopant changes (crystal: Si; face: (001)-2×1; cover: none; strain: strained by +3.0% in its plane)", "what_changes": "the dopant", "here": "Sn"}, {"series": "surface segregation, as the strain changes (dopant: Sn; crystal: Si; face: (001)-2×1; cover: none)", "what_changes": "the strain", "here": "strained by +3.0% in its plane"}, {"series": "surface segregation, as the cover changes (dopant: Sn; crystal: Si; face: (001)-2×1; strain: strained by +3.0% in its plane)", "what_changes": "the cover", "here": "none"}], "method": {"slab": "The slab has 14 atomic layers, and was built, before its strain, at the bulk's r²SCAN+rVV10 lattice constants. Its lowest two layers are held, as is the underside's ending of H. The top's reconstruction and cover were chosen, and weren't tested against others. The dopant was relaxed from the lattice's sites. No other form, such as an interstitial, was searched for. For this record DFT relaxed all but the 64 held atoms of the slab's 256 (SnSi₂₂₃H₃₂), in a periodic cell of 15.84 by 15.84 Å at 90° (2.51 nm²) that is 30 Å high.", "dft": "Plane-wave PAW DFT in our DFT code, with a cutoff of 510 eV (around which the plane waves fade out), the single k-point (0.25, 0.25), Gaussian smearing of 0.02 eV and a dipole correction. Structures were converged on r²SCAN+rVV10's own forces, to 0.03 eV/Å unless a doubt says otherwise, by our optimiser, in which a learned potential only chooses the next point. Each energy is then a single point with a search for lower electronic states, magnetic ones included. The values in HSE06-D3(BJ), rev-vdW-DF2 and RPBE are such single points on r²SCAN+rVV10's structures, and not those methods' own minima or saddles. RPBE has no dispersion term, so can put a state that dispersion binds, as it does a large adsorbed molecule, far too high.", "search": "Each slab was relaxed by DFT from the built lattice, with no search for rebuilt forms, so a lower form may exist."}, "known_errors": ["This sort of step missed our check against measurements. Against 6 measured segregation enthalpies on Si(001) and Ge(001), r²SCAN+rVV10 was off by 0.29 eV on average (53% of their mean size), and too low in 4. On the same structures the error was 0.30 eV (53%) in HSE06-D3(BJ), 0.26 eV (47%) in rev-vdW-DF2, 0.28 eV (51%) in RPBE. Of 9 differences over 0.3 eV between those cases, r²SCAN+rVV10 had the right sign in 8, and was off by 0.39 eV (72%) on average. The references are all one laboratory's, from growth that may not have reached equilibrium, and no compound was checked.", "On our structures, mostly of non-metals, VASP's single points repeated 133 of r²SCAN+rVV10's barriers to 0.008 eV on average (1% of their mean size), and 159 reaction energies to 0.012 eV (1%). A finer k-mesh moved such values by under 0.01 eV on average (under 1%), and by 0.17 eV at most.", "Segregation energies can depend more on the k-mesh than that average, where the dopant gives a carrier. A dopant can also give its carrier to the surface's own states, and its energy then needn't have levelled off by the deep reference's layer.", "Energies are electronic ones, extrapolated to no smearing, with no zero-point, thermal or entropy terms and no spin–orbit coupling. They hold for this slab and coverage, and the slab's size wasn't varied for this case."], "values": [{"quantity": "segregation energy to the top atomic layer", "definition": "The neutral slab's energy with the Sn atom there, less that with it in the ninth atomic layer, so it's negative where the shallower site is favoured. There is one Sn atom to 251 Å² of the face, so neither state is the dilute bulk's.", "eV": {"r²SCAN+rVV10": -0.8, "HSE06-D3(BJ)": -0.74, "rev-vdW-DF2": -0.92, "RPBE": -0.96}, "agreement": "The slab's 3 methods with dispersion agree on the sign, and span 0.18 eV, or 23% of r²SCAN+rVV10's value. RPBE, without dispersion, has the same sign as r²SCAN+rVV10."}, {"quantity": "segregation energy to the second atomic layer", "definition": "As for the value before, at this site.", "eV": {"r²SCAN+rVV10": -0.26, "HSE06-D3(BJ)": -0.24, "rev-vdW-DF2": -0.32, "RPBE": -0.33}, "agreement": "The slab's 3 methods with dispersion agree on the sign, and span 0.08 eV, or 31% of r²SCAN+rVV10's value. RPBE, without dispersion, has the same sign as r²SCAN+rVV10."}, {"quantity": "segregation energy to the third atomic layer (between the dimer rows)", "definition": "As for the value before, at this site.", "eV": {"r²SCAN+rVV10": -0.38, "HSE06-D3(BJ)": -0.36, "rev-vdW-DF2": -0.37, "RPBE": -0.38}, "agreement": "The slab's 3 methods with dispersion agree on the sign, and span 0.02 eV, or 5% of r²SCAN+rVV10's value. RPBE, without dispersion, has the same sign as r²SCAN+rVV10."}, {"quantity": "segregation energy to the third atomic layer (under a dimer row)", "definition": "As for the value before, at this site.", "eV": {"r²SCAN+rVV10": -0.04, "HSE06-D3(BJ)": 0.11, "rev-vdW-DF2": -0.08, "RPBE": -0.09}, "agreement": "The slab's 3 methods with dispersion disagree on the sign, and span 0.19 eV. RPBE, without dispersion, has the same sign as r²SCAN+rVV10."}, {"quantity": "segregation energy to the fourth atomic layer (between the dimer rows)", "definition": "As for the value before, at this site.", "eV": {"r²SCAN+rVV10": -0.26, "HSE06-D3(BJ)": -0.25, "rev-vdW-DF2": -0.25, "RPBE": -0.26}, "agreement": "The slab's 3 methods with dispersion agree on the sign, and span 0.01 eV, or 4% of r²SCAN+rVV10's value. RPBE, without dispersion, has the same sign as r²SCAN+rVV10."}, {"quantity": "segregation energy to the fourth atomic layer (under a dimer row)", "definition": "As for the value before, at this site.", "eV": {"r²SCAN+rVV10": 0.17, "HSE06-D3(BJ)": 0.2, "rev-vdW-DF2": 0.13, "RPBE": 0.12}, "agreement": "The slab's 3 methods with dispersion agree on the sign, and span 0.07 eV, or 41% of r²SCAN+rVV10's value. RPBE, without dispersion, has the same sign as r²SCAN+rVV10."}, {"quantity": "segregation energy to the sixth atomic layer", "definition": "As for the value before, at this site.", "eV": {"r²SCAN+rVV10": -0.02, "HSE06-D3(BJ)": -0.02, "rev-vdW-DF2": -0.03, "RPBE": -0.04}, "agreement": "The slab's 3 methods with dispersion agree on the sign, and span 0.01 eV."}], "notes": ["HSE06-D3(BJ)'s values are less sure, since the program warned of the state “Sn in the top atomic layer”, the state “Sn in the second atomic layer”, the state “Sn in the third atomic layer (under a dimer row)” and the state “Sn in the fourth atomic layer (under a dimer row)” (dispersion reference change)."], "states": {"about": "All of these are r²SCAN+rVV10's, unless a key names another method. An atom's number is its place in the cell, and a bonded neighbour is any atom within about 1.3 times the sum of the covalent radii, which at a saddle can be a mere contact. Bader's charges are left out where their basins were doubtful, and on a slab with covalent bonds between like atoms, where their signs can mislead. Löwdin's are on another scale, and are too positive by the electrons that their orbitals miss, as their mean shows. A slab's gap and edges are those of the whole thin slab at its k-points, surface states and underside included, so they aren't the material's own. Those points omit Γ, so they can overstate even the slab's gap, and serve only to compare states. The dipole is the whole cell's, and is positive where its positive end is on top.", "each": [{"state": "Sn in the top atomic layer", "formula": "SnSi₂₂₃H₃₂", "forms_relaxed_by_dft": 2, "bonded_neighbours_Å": {"Sn11": "Si12 2.70, Si27 2.70, Si23 2.70"}, "loewdin_charges_e": {"Sn11": 0.04, "mean of all atoms": 0.04}, "gap_eV": {"r²SCAN+rVV10": 0.29, "HSE06-D3(BJ)": 0.65}, "band_edges_from_the_vacuum_eV": {"r²SCAN+rVV10": {"highest_filled": -5.14, "lowest_empty": -4.85}, "HSE06-D3(BJ)": {"highest_filled": -5.3, "lowest_empty": -4.65}}, "dipole_e_Å": -0.27, "positions_Å": "Sn11 8.51 7.92 24.77; Si12 11.01 7.92 23.75; Si23 8.00 5.98 22.95; Si27 8.00 9.85 22.95"}, {"state": "Sn in the second atomic layer", "formula": "SnSi₂₂₃H₃₂", "forms_relaxed_by_dft": 4, "bonded_neighbours_Å": {"Sn23": "Si11 2.57, Si7 2.61, Si38 2.61, Si39 2.65"}, "loewdin_charges_e": {"Sn23": 0.19, "mean of all atoms": 0.04}, "gap_eV": {"r²SCAN+rVV10": 0.32, "HSE06-D3(BJ)": 0.68}, "band_edges_from_the_vacuum_eV": {"r²SCAN+rVV10": {"highest_filled": -5.2, "lowest_empty": -4.88}, "HSE06-D3(BJ)": {"highest_filled": -5.36, "lowest_empty": -4.68}}, "dipole_e_Å": -0.33, "positions_Å": "Si7 8.73 3.71 24.52; Si11 9.01 8.03 23.78; Sn23 7.95 5.78 23.13; Si38 5.78 5.94 21.69; Si39 9.95 5.95 21.40"}, {"state": "Sn in the third atomic layer (between the dimer rows)", "formula": "SnSi₂₂₃H₃₂", "forms_relaxed_by_dft": 2, "bonded_neighbours_Å": {"Sn38": "Si22 2.60, Si23 2.60, Si58 2.60, Si54 2.60"}, "loewdin_charges_e": {"Sn38": 0.18, "mean of all atoms": 0.04}, "gap_eV": {"r²SCAN+rVV10": 0.32, "HSE06-D3(BJ)": 0.68}, "band_edges_from_the_vacuum_eV": {"r²SCAN+rVV10": {"highest_filled": -5.2, "lowest_empty": -4.88}, "HSE06-D3(BJ)": {"highest_filled": -5.36, "lowest_empty": -4.68}}, "dipole_e_Å": -0.31, "positions_Å": "Si22 3.66 6.06 23.09; Si23 8.22 5.81 23.09; Sn38 5.94 5.94 21.84; Si54 5.91 3.84 20.30; Si58 5.97 8.03 20.30"}, {"state": "Sn in the third atomic layer (under a dimer row)", "formula": "SnSi₂₂₃H₃₂", "forms_relaxed_by_dft": 2, "bonded_neighbours_Å": {"Sn39": "Si55 2.57, Si59 2.57, Si23 2.67, Si24 2.67, Si8 3.10, Si11 3.11"}, "loewdin_charges_e": {"Sn39": 0.26, "mean of all atoms": 0.04}, "gap_eV": {"r²SCAN+rVV10": 0.23, "HSE06-D3(BJ)": 0.55}, "band_edges_from_the_vacuum_eV": {"r²SCAN+rVV10": {"highest_filled": -5.12, "lowest_empty": -4.89}, "HSE06-D3(BJ)": {"highest_filled": -5.24, "lowest_empty": -4.7}}, "dipole_e_Å": -0.38, "positions_Å": "Si8 10.92 4.03 23.71; Si11 8.87 7.84 23.71; Si23 7.85 5.84 23.20; Si24 11.95 6.04 23.20; Sn39 9.90 5.94 21.49; Si55 9.83 3.82 20.03; Si59 9.96 8.06 20.03"}, {"state": "Sn in the fourth atomic layer (between the dimer rows)", "formula": "SnSi₂₂₃H₃₂", "forms_relaxed_by_dft": 2, "bonded_neighbours_Å": {"Sn58": "Si75 2.59, Si42 2.59, Si38 2.59, Si74 2.60"}, "loewdin_charges_e": {"Sn58": 0.17, "mean of all atoms": 0.04}, "gap_eV": {"r²SCAN+rVV10": 0.3, "HSE06-D3(BJ)": 0.65}, "band_edges_from_the_vacuum_eV": {"r²SCAN+rVV10": {"highest_filled": -5.19, "lowest_empty": -4.89}, "HSE06-D3(BJ)": {"highest_filled": -5.34, "lowest_empty": -4.69}}, "dipole_e_Å": -0.32, "positions_Å": "Si38 5.94 5.79 21.88; Si42 5.94 10.05 21.88; Sn58 5.98 7.92 20.40; Si74 3.92 7.92 18.82; Si75 8.02 7.92 18.82"}, {"state": "Sn in the fourth atomic layer (under a dimer row)", "formula": "SnSi₂₂₃H₃₂", "forms_relaxed_by_dft": 2, "bonded_neighbours_Å": {"Sn59": "Si76 2.53, Si75 2.56, Si43 2.56, Si39 2.56"}, "loewdin_charges_e": {"Sn59": 0.13, "mean of all atoms": 0.04}, "gap_eV": {"r²SCAN+rVV10": 0.26, "HSE06-D3(BJ)": 0.61}, "band_edges_from_the_vacuum_eV": {"r²SCAN+rVV10": {"highest_filled": -5.17, "lowest_empty": -4.91}, "HSE06-D3(BJ)": {"highest_filled": -5.32, "lowest_empty": -4.71}}, "dipole_e_Å": -0.35, "positions_Å": "Si39 9.88 5.76 21.52; Si43 9.89 10.06 21.52; Sn59 9.97 7.91 20.13; Si75 7.75 7.92 18.84; Si76 12.13 7.92 18.81"}, {"state": "Sn in the sixth atomic layer", "formula": "SnSi₂₂₃H₃₂", "forms_relaxed_by_dft": 2, "bonded_neighbours_Å": {"Sn87": "Si102 2.55, Si71 2.56, Si75 2.56, Si103 2.57"}, "loewdin_charges_e": {"Sn87": 0.17, "mean of all atoms": 0.04}, "gap_eV": {"r²SCAN+rVV10": 0.29, "HSE06-D3(BJ)": 0.64}, "band_edges_from_the_vacuum_eV": {"r²SCAN+rVV10": {"highest_filled": -5.19, "lowest_empty": -4.9}, "HSE06-D3(BJ)": {"highest_filled": -5.34, "lowest_empty": -4.7}}, "dipole_e_Å": -0.33, "positions_Å": "Si71 7.83 3.81 19.01; Si75 7.89 8.07 19.02; Sn87 7.87 5.94 17.59; Si102 5.80 5.94 16.12; Si103 10.04 5.94 16.20"}, {"state": "Sn in the ninth atomic layer", "formula": "SnSi₂₂₃H₃₂", "forms_relaxed_by_dft": 2, "bonded_neighbours_Å": {"Sn139": "Si122 2.55, Si151 2.56, Si155 2.56, Si123 2.56"}, "loewdin_charges_e": {"Sn139": 0.17, "mean of all atoms": 0.04}, "gap_eV": {"r²SCAN+rVV10": 0.28, "HSE06-D3(BJ)": 0.63}, "band_edges_from_the_vacuum_eV": {"r²SCAN+rVV10": {"highest_filled": -5.18, "lowest_empty": -4.9}, "HSE06-D3(BJ)": {"highest_filled": -5.33, "lowest_empty": -4.7}}, "dipole_e_Å": -0.32, "positions_Å": "Si122 5.79 7.92 15.00; Si123 10.04 7.92 15.06; Sn139 7.93 7.92 13.61; Si151 7.93 5.80 12.18; Si155 7.93 10.03 12.18"}]}, "run_times": ["r²SCAN+rVV10 relaxation in our DFT code, with the learned potential PET-MAD choosing the steps, 18 runs (256 atoms): 170 to 939 s each on 16 vCPUs (AMD EPYC, Intel Xeon).", "r²SCAN+rVV10 single point in our DFT code, with a search for lower electronic states, 18 runs (256 atoms): 504 to 1,942 s each on 16 vCPUs (AMD EPYC, Intel Xeon, Intel Xeon 6975P-C).", "rev-vdW-DF2 single point in our DFT code, with a search for lower electronic states, 8 runs (256 atoms): 154 to 737 s each on 16 vCPUs (AMD EPYC, AMD EPYC 9755, Intel Xeon).", "RPBE single point in our DFT code, with a search for lower electronic states, 8 runs (256 atoms): 255 to 782 s each on 16 vCPUs (AMD EPYC, Intel Xeon, Intel Xeon 6975P-C).", "HSE06-D3(BJ) single point in our DFT code, with a search for lower electronic states, 8 runs (256 atoms): 36 to 40 s each on one H100."]}